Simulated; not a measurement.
{"reaction": "[Sn(H₂O)₅]²⁺ + C₆H₅N₃ ⇌ [Sn(C₆H₅N₃)(H₂O)₃]²⁺ + 2 H₂O", "what": "Binding of C₆H₅N₃, to give Sn(II) with 1 × benzotriazole, at a net charge of +2", "ligand": {"name": "benzotriazole", "as_a_neutral_molecule": "C₆H₅N₃", "SMILES_without_its_movable_protons,_and_with_its_donors_numbered": "c12ccccc1[n-:1][n:2][n:3]2"}, "about": "An equilibrium in water at 25 °C and infinite dilution, of the sort that decides what wet etches, cleans and polishes dissolve and keep in solution. A complex here has one central atom, and is given in its lowest form found, with whatever number of bound waters that has. Ions and ligands are crossed to fill series, so many of these species would really precipitate, polymerise or react further, or form too slowly to be seen, and none of that is considered.", "series": ["Binding of C₆H₅N₃, to give M(II) with 1 × benzotriazole, at a net charge of +2", "Binding of L, with a charge of 0, to give Sn(II) with 1 × L, at a net charge of +2", "Binding of C₆H₅N₃, to give Sn(II) with n × benzotriazole, at a net charge of +2"], "method": {"solvent": "There are two models of the water, both inside a continuum. The fuller one gives each solute 12 explicit outer waters, beyond any that are bound to its centre. The other has no outer waters. The continuum has no hydrogen bonds, and hydrates small or highly charged ions too weakly, so without outer waters a reaction that neutralises charge is often too favourable by many powers of ten.", "structures": "The learned potential OrbMol-v2, with a cheap continuum and corrections from DFT, searched the number of bound waters, the donors, the protons' places, the shape and the conformation. The lowest forms were then relaxed in B3LYP-D4 by PySCF, in C-PCM water with SMD's radii, with def2-SVP on H to F, def2-TZVP on heavier atoms (less the main groups' f functions), and diffuse functions on N, chalcogens and halogens. They were ranked by their free energy in ωB97M-V, the main method, less 8 kJ/mol for each bound water, which is our estimate of its gain from outer waters. The lowest was given outer waters, as were any close second and any likely form with one or two more bound waters, which may last only among outer ones. The lowest of those was then taken, by that method and the potential's vibrations, or by DFT's own where those were in doubt. It's used in every method. The model with no outer waters uses the form from which that cluster was begun, which needn't be its own lowest. Except under its clusters, a species is described below as it is with no outer waters.", "outer_waters": "The learned potential searched about 250 arrangements of the outer waters on that form, and B3LYP-D4 relaxed the whole of the likeliest cluster in which the solute keeps its protons and ligands. Its vibrations are from one-sided differences of DFT's forces, less the potential's estimate of their anharmonic error. A solute X has the chemical potential of X(H₂O)₁₂, less that of (H₂O)₁₂ at a twelfth of the liquid's concentration. One minimum so stands for the liquid's many arrangements. Bound waters may come off as it relaxes, which leaves more than 12 outer ones, and those further ones are subtracted at water's own chemical potential. The solute's conformation isn't searched again among the waters, so it may keep an inner hydrogen bond that they would really open. A free ligand, or an ion with only water's ligands, usually has the mean of two or three independent searches. Any CCSD(T) value with outer waters is ωB97M-V's, plus what CCSD(T) changes in the reaction without them, in which each proton is for this counted as H₃O⁺ less H₂O. There is none if a species has another form among the waters.", "free_energies": "All methods share the terms for nuclear motion: a rigid rotor with B3LYP-D4's unscaled harmonic vibrations, from differences of its forces, with Grimme's free-rotor entropy for modes under about 100 cm⁻¹. Small imaginary wavenumbers, which waters' nearly free turns often give, count as real. The terms include the spin's multiplicity and the symmetry number, which for a complex and its clusters is that of its donors on the nearest ideal polyhedron, halved if it's chiral and its ligand isn't. A linear complex has the whole molecule's, if that is larger. Other forms, conformers and orbital degeneracy aren't counted. Solutes are at 1 mol/L, and water is the pure liquid.", "further_searches": "The outer waters of [Sn(H₂O)₅]²⁺ were searched three more times than usual, since its first result was in doubt, and it has the mean of the clusters that are given below.", "energies": "Final energies are single points by PySCF, in the def2-TZVPD basis with density fitting, in SMD's continuum of water at 25 °C, with SMD18's radii for Br and I and at least 2 Å for each metal. Elements past Kr have def2's scalar-relativistic core potentials, and there is no other relativity, no spin–orbit coupling and no counterpoise correction. The second continuum is C-PCM, with 1.2 times the van der Waals radii (1.32 Å for H, and at least 2.4 Å for metals) and no surface tensions. The values in a vacuum are on the same structures. There most ions with two or more negative charges don't bind their last electrons, which only the basis holds in. CCSD(T) is a composite estimate of its basis limit in a vacuum, with ωB97M-V's solvation energy added: Hartree–Fock in quadruple zeta, MP2's correlation extrapolated from triple and quadruple zeta (both by PySCF), and Psi4's DLPNO-CCSD(T) less its local MP2 in triple zeta, with its normal cut-offs, but for a tight one on pairs and looser ones on triples. The bases are jun-cc-pV(n+d)Z for H, B to F and Al to Cl, cc-pwCVnZ for the d block, and aug-cc-pwCVnZ less its highest diffuse shell for the heavier p block, with core potentials from Cu on. The d block's outer cores and the heavier p block's d shells are correlated, and other cores are frozen. On 14 small reactions of ours, the local approximation was 0.014 eV (0.6% of their mean size) from canonical CCSD(T) on average, and at most 0.04 eV (3%), and bound every complex a little too weakly.", "water": "With outer waters, a water molecule's chemical potential is the step from (H₂O)₁₂ to (H₂O)₁₃, by the means of about 16 searches of each. Without them, it's that of one molecule in the continuum, at 55.34 mol/L.", "properties": "Charges, spins and Wiberg's bond orders are of ωB97M-V's orbitals in SMD, in intrinsic atomic orbitals that are built on the free atoms' Hartree–Fock orbitals. The frontier levels are that calculation's too, where the lowest empty one is often a diffuse state, and the dipole is about the centre of mass.", "tests": "Of 464 species that were searched again with twice the starts, 13 came out over 14 kJ/mol lower with outer waters, which is 2.5 powers of ten in a constant, and 13 as much higher. The largest fall was 25 kJ/mol. Of 925 searches of outer waters on ions that had several, 1 ended over 25 kJ/mol above their middle one, or the lower of two. Such a stray is left out, but wouldn't be noticed in a complex with a ligand, which nearly always has only one. In 189 reactions with no outer waters, ωB97M-V/def2-QZVPPD was 2.9 kJ/mol from the main method on average (4.2% of their free energies' mean size). In 189 reactions with no outer waters, ωB97M-V by Psi4 was 0.9 kJ/mol from the main method on average (1.3% of their free energies' mean size).", "runs": "The runs below include those on rival forms, whose warnings needn't apply to the forms that are used."}, "results": [{"model": "with 12 outer waters", "equation": "[Sn(H₂O)₅]²⁺ + C₆H₅N₃ ⇌ [Sn(C₆H₅N₃)(H₂O)₃]²⁺ + 2 H₂O", "known_error": "Against 553 binding constants that were measured, or follow from measured constants, ωB97M-V's values with 12 outer waters were 2.5 powers of ten off on average (50% of their mean size), with a mean error of +1.8. The other methods' average misses were: PBE0-D3(BJ) 3.3, r²SCAN-D4 2.9, CCSD(T) 2.5 (on 131). Between like-charged cases that differ only in the ion or the ligand, the 2741 changes were off by 67% of their measured mean size, and 92% of the 1754 of a power of ten or more had the right sign. Within one oxidation state, the 2708 changes were off by 67% of their measured mean size, and 92% of the 1736 of a power of ten or more had the right sign. The check of ωB97M-V, whose marks were 2 powers of ten, 50% and 85%, was missed. For the 270 with a ligand that we class, like this one, as binding by one donor, the mean error was +0.3, with a standard deviation of 1.9. For the 78 with this case's charges, the mean error was +2.4, with a standard deviation of 1.8. For the 15 with this ion, the mean error was +0.1, with a standard deviation of 3.9. Too few have this ligand to give an error for those.", "scatter": "Independent searches of one solute's outer waters scatter by about 6 kJ/mol, which here is a standard deviation of about 1.3 in the value.", "log₁₀ K of binding": {"ωB97M-V": 0.9, "PBE0-D3(BJ)": 1.4, "r²SCAN-D4": 1.2, "CCSD(T)": 2.2}, "agreement": "The 4 methods agree in sign, and span 1.3. They share the structures and the model of the water, whose errors aren't in that spread."}, {"model": "with no outer waters", "equation": "[Sn(H₂O)₅]²⁺ + C₆H₅N₃ ⇌ [Sn(C₆H₅N₃)(H₂O)₃]²⁺ + 2 H₂O", "known_error": "Against 553 binding constants that were measured, or follow from measured constants, ωB97M-V's values with no outer waters were 9.3 powers of ten off on average (185% of their mean size), with a mean error of +9.3. The other methods' average misses were: PBE0-D3(BJ) 10.0, r²SCAN-D4 10.1, LC-ωPBE-D3(BJ) 10.4, CCSD(T) 9.1 (on 188). Between like-charged cases that differ only in the ion or the ligand, the 2741 changes were off by 121% of their measured mean size, and 93% of the 1754 of a power of ten or more had the right sign. Within one oxidation state, the 2708 changes were off by 120% of their measured mean size, and 93% of the 1736 of a power of ten or more had the right sign. The check of ωB97M-V, whose marks were 2 powers of ten, 50% and 85%, was missed. For the 270 with a ligand that we class, like this one, as binding by one donor, the mean error was +6.9, with a standard deviation of 5.1. For the 78 with this case's charges, the mean error was +4.3, with a standard deviation of 3.5. For the 15 with this ion, the mean error was +10.8, with a standard deviation of 7.8. Too few have this ligand to give an error for those.", "log₁₀ K of binding": {"ωB97M-V": -0.6, "PBE0-D3(BJ)": 0.3, "r²SCAN-D4": -0.8, "LC-ωPBE-D3(BJ)": 1.4, "CCSD(T)": 0.7}, "agreement": "The 5 methods differ in sign, and span 2.2. They share the structures and the model of the water, whose errors aren't in that spread.", "in_another_continuum": {"ωB97M-V in C-PCM": -0.6}}], "free_energy's_parts_kJ_per_mol": {"ωB97M-V energy in a vacuum": -82.1, "ωB97M-V SMD solvation": 88.4, "B3LYP-D4 nuclear motion, with spin and symmetry": -2.6, "total with no outer waters": 3.6, "ωB97M-V change to the model with outer waters": -8.7, "total with 12 outer waters": -5.1}, "species": [{"species": "[Sn(H₂O)₅]²⁺", "spin": "singlet", "coordination_number": 5, "shape": "irregular, and nearest to square pyramidal", "bonds_to_the_centre": [{"donor": "H₂O", "B3LYP-D4_lengths_Å": [2.319, 2.481, 2.482, 2.491, 2.507], "ωB97M-V_bond_orders": [0.33, 0.26, 0.25, 0.25, 0.25]}], "ωB97M-V_charges_e": {"Sn": 1.26, "H₂O, on average": 0.15}, "most_positive_proton": {"on": "O", "ωB97M-V_charge_e": 0.44, "B3LYP-D4_bond_length_Å": 0.973}, "ωB97M-V_levels_eV": {"highest filled": -10.221, "lowest empty": 0.489}, "ωB97M-V_dipole_D": 5.11, "ωB97M-V_SMD_solvation_energy_kJ_per_mol": -917.5, "CCSD_T1_diagnostic": 0.0118, "B3LYP-D4_zero_point_energy_kJ_per_mol": 315.7, "symmetry_number": 4, "searched": {"relaxations by the learned potential": 264, "constitutions ranked by DFT": 10, "forms that DFT began to relax": 6}, "other_forms": [{"form": "[Sn(H₂O)₆]²⁺", "spin": "singlet", "shape": "pentagonal pyramidal", "donors": {"H₂O": 6}, "free_energy_above_it_with_no_outer_waters_kJ_per_mol": {"ωB97M-V": 6.6, "PBE0-D3(BJ)": 8.4, "r²SCAN-D4": 5.4, "LC-ωPBE-D3(BJ)": 10.0}}, {"form": "[Sn(H₂O)₄]²⁺", "spin": "singlet", "shape": "seesaw", "donors": {"H₂O": 4}, "free_energy_above_it_with_no_outer_waters_kJ_per_mol": {"ωB97M-V": 3.4, "PBE0-D3(BJ)": 4.0, "r²SCAN-D4": 6.8, "LC-ωPBE-D3(BJ)": -0.4}}], "forms_compared_with_outer_waters": {"about": "Each is from its own search, and as DFT left it. Their free energies are by ωB97M-V and the learned potential's vibrations, and are unsure by about 10 kJ/mol. ", "forms": [{"form": "[Sn(H₂O)₅]²⁺", "spin": "singlet", "shape": "square pyramidal", "donors": {"H₂O": 5}, "free_energy_kJ_per_mol": 0}, {"form": "[Sn(H₂O)₆]²⁺", "spin": "singlet", "shape": "pentagonal pyramidal", "donors": {"H₂O": 6}}]}, "its_clusters_with_outer_waters": [{"hydrogen_bonds_given_to_the_outer_waters": 8, "hydrogen_bonds_taken_from_them": 2, "ωB97M-V_charge_on_them_e": 0.56, "B3LYP-D4_bonds_to_the_centre_Å": {"H₂O": [2.218, 2.295, 2.387, 2.653, 2.821]}, "ωB97M-V_chemical_potential_less_that_with_no_outer_waters_kJ_per_mol": -32.2}, {"hydrogen_bonds_given_to_the_outer_waters": 9, "hydrogen_bonds_taken_from_them": 3, "ωB97M-V_charge_on_them_e": 0.55, "B3LYP-D4_bonds_to_the_centre_Å": {"H₂O": [2.281, 2.332, 2.442, 2.587, 2.758]}, "ωB97M-V_chemical_potential_less_that_with_no_outer_waters_kJ_per_mol": -6.0}, {"hydrogen_bonds_given_to_the_outer_waters": 9, "hydrogen_bonds_taken_from_them": 2, "ωB97M-V_charge_on_them_e": 0.58, "B3LYP-D4_bonds_to_the_centre_Å": {"H₂O": [2.224, 2.322, 2.39, 2.698, 2.752]}, "ωB97M-V_chemical_potential_less_that_with_no_outer_waters_kJ_per_mol": -17.1}, {"hydrogen_bonds_given_to_the_outer_waters": 10, "hydrogen_bonds_taken_from_them": 2, "ωB97M-V_charge_on_them_e": 0.6, "B3LYP-D4_bonds_to_the_centre_Å": {"H₂O": [2.259, 2.321, 2.441, 2.565, 2.777]}, "ωB97M-V_chemical_potential_less_that_with_no_outer_waters_kJ_per_mol": -20.9}, {"hydrogen_bonds_given_to_the_outer_waters": 10, "hydrogen_bonds_taken_from_them": 2, "ωB97M-V_charge_on_them_e": 0.63, "B3LYP-D4_bonds_to_the_centre_Å": {"H₂O": [2.229, 2.364, 2.514, 2.525, 2.742]}, "ωB97M-V_chemical_potential_less_that_with_no_outer_waters_kJ_per_mol": -21.6}]}, {"species": "C₆H₅N₃", "spin": "singlet", "the_ligands'_movable_protons_are_on": {"ring N (like atom 1)": 1}, "most_positive_proton": {"on": "N", "ωB97M-V_charge_e": 0.377, "B3LYP-D4_bond_length_Å": 1.019}, "ωB97M-V_most_negative_donor's_charge_e": -0.27, "ωB97M-V_levels_eV": {"highest filled": -8.981, "lowest empty": 0.652}, "ωB97M-V_dipole_D": 5.94, "ωB97M-V_SMD_solvation_energy_kJ_per_mol": -43.2, "CCSD_T1_diagnostic": 0.0121, "B3LYP-D4_zero_point_energy_kJ_per_mol": 279.1, "symmetry_number": 1, "searched": {"relaxations by the learned potential": 176, "constitutions ranked by DFT": 2, "forms that DFT began to relax": 2}, "its_clusters_with_outer_waters": [{"hydrogen_bonds_given_to_the_outer_waters": 1, "hydrogen_bonds_taken_from_them": 2, "ωB97M-V_charge_on_them_e": -0.08, "ωB97M-V_chemical_potential_less_that_with_no_outer_waters_kJ_per_mol": 19.0}, {"hydrogen_bonds_given_to_the_outer_waters": 1, "hydrogen_bonds_taken_from_them": 2, "ωB97M-V_charge_on_them_e": -0.08, "ωB97M-V_chemical_potential_less_that_with_no_outer_waters_kJ_per_mol": 19.6}, {"hydrogen_bonds_given_to_the_outer_waters": 1, "hydrogen_bonds_taken_from_them": 2, "ωB97M-V_charge_on_them_e": -0.07, "ωB97M-V_chemical_potential_less_that_with_no_outer_waters_kJ_per_mol": 11.4}]}, {"species": "[Sn(C₆H₅N₃)(H₂O)₃]²⁺", "spin": "singlet", "coordination_number": 4, "shape": "distorted seesaw", "bonds_to_the_centre": [{"donor": "ring N (like atom 1) of C₆H₅N₃", "B3LYP-D4_lengths_Å": [2.32], "ωB97M-V_bond_orders": [0.44]}, {"donor": "H₂O", "B3LYP-D4_lengths_Å": [2.315, 2.462, 2.485], "ωB97M-V_bond_orders": [0.35, 0.27, 0.26]}], "ωB97M-V_charges_e": {"Sn": 1.24, "C₆H₅N₃": 0.31, "H₂O, on average": 0.15}, "the_ligands'_movable_protons_are_on": {"ring N (like atom 1)": 1}, "most_positive_proton": {"on": "O", "ωB97M-V_charge_e": 0.444, "B3LYP-D4_bond_length_Å": 0.974}, "ωB97M-V_levels_eV": {"highest filled": -9.489, "lowest empty": -0.045}, "ωB97M-V_dipole_D": 9.23, "ωB97M-V_SMD_solvation_energy_kJ_per_mol": -810.8, "CCSD_T1_diagnostic": 0.0119, "B3LYP-D4_zero_point_energy_kJ_per_mol": 475.9, "symmetry_number": 1, "searched": {"relaxations by the learned potential": 220, "constitutions ranked by DFT": 22, "forms that DFT began to relax": 9}, "other_forms": [{"form": "[Sn(C₆H₅N₃)(H₂O)₄]²⁺", "spin": "singlet", "shape": "square pyramidal", "donors": {"ring N (like atom 2) of C₆H₅N₃": 1, "H₂O": 4}, "the_ligands'_movable_protons_are_on": {"ring N (like atom 1)": 1}, "free_energy_above_it_with_no_outer_waters_kJ_per_mol": {"ωB97M-V": 13.4, "PBE0-D3(BJ)": 12.8, "r²SCAN-D4": 9.4, "LC-ωPBE-D3(BJ)": 20.0}}, {"form": "[Sn(C₆H₅N₃)(H₂O)₂]²⁺", "spin": "singlet", "shape": "trigonal pyramidal", "donors": {"ring N (like atom 1) of C₆H₅N₃": 1, "H₂O": 2}, "the_ligands'_movable_protons_are_on": {"ring N (like atom 1)": 1}, "free_energy_above_it_with_no_outer_waters_kJ_per_mol": {"ωB97M-V": 12.8, "PBE0-D3(BJ)": 11.9, "r²SCAN-D4": 15.1, "LC-ωPBE-D3(BJ)": 9.6}}], "B3LYP-D4_harmonic_wavenumbers_cm⁻¹": "4 50 66 84 98 103 124 129 142 170 176 192 211 229 239 287 294 409 413 441 444 537 549 552 564 575 647 659 695 709 774 791 802 886 915 992 1012 1034 1055 1131 1146 1193 1269 1312 1326 1357 1424 1433 1483 1544 1564 1582 1585 1647 1679 3198 3207 3219 3226 3560 3582 3730 3734 3761 3810 3813", "B3LYP-D4_atoms_Å": "Sn 0.000 0.000 0.000; C -0.844 0.254 4.432; C -0.681 -0.192 5.754; C 0.155 -1.285 5.920; C 0.808 -1.916 4.825; C 0.647 -1.476 3.522; C -0.200 -0.368 3.341; N -0.585 0.326 2.221; N -1.391 1.295 2.548; N -1.557 1.268 3.855; H -1.183 0.295 6.590; H 0.322 -1.678 6.926; H 1.455 -2.773 5.024; H 1.144 -1.954 2.676; O 1.564 1.775 0.761; O -1.407 1.827 -0.207; O -2.201 -1.091 0.177; H -2.163 1.960 4.300; H 2.126 2.125 0.049; H 1.149 2.555 1.169; H -0.997 2.604 -0.628; H -1.714 2.125 0.676; H -2.925 -0.541 0.525; H -2.526 -1.440 -0.670", "forms_compared_with_outer_waters": {"about": "Each is from its own search, and as DFT left it. Their free energies are by ωB97M-V and the learned potential's vibrations, and are unsure by about 10 kJ/mol. ", "forms": [{"form": "[Sn(C₆H₅N₃)(H₂O)₃]²⁺", "spin": "singlet", "shape": "seesaw", "donors": {"ring N (like atom 1) of C₆H₅N₃": 1, "H₂O": 3}, "the_ligands'_movable_protons_are_on": {"ring N (like atom 1)": 1}, "free_energy_kJ_per_mol": 0}, {"form": "[Sn(C₆H₅N₃)(H₂O)₃]²⁺", "spin": "singlet", "shape": "seesaw", "donors": {"ring N (like atom 2) of C₆H₅N₃": 1, "H₂O": 3}, "the_ligands'_movable_protons_are_on": {"ring N (like atom 1)": 1}, "free_energy_kJ_per_mol": 20}]}, "its_clusters_with_outer_waters": [{"hydrogen_bonds_given_to_the_outer_waters": 7, "hydrogen_bonds_taken_from_them": 2, "ωB97M-V_charge_on_them_e": 0.52, "B3LYP-D4_bonds_to_the_centre_Å": {"ring N (like atom 1) of C₆H₅N₃": [2.344], "H₂O": [2.219, 2.394, 2.468]}, "ωB97M-V_chemical_potential_less_that_with_no_outer_waters_kJ_per_mol": -29.6}], "the_first_cluster's_B3LYP-D4_atoms_Å": "Sn 0.000 0.000 0.000; C -0.544 0.340 4.478; C -0.378 -0.191 5.769; C 0.391 -1.341 5.855; C 0.979 -1.948 4.709; C 0.817 -1.425 3.437; C 0.037 -0.257 3.337; N -0.332 0.513 2.263; N -1.075 1.501 2.673; N -1.212 1.420 3.984; H -0.830 0.277 6.643; H 0.555 -1.800 6.832; H 1.575 -2.853 4.844; H 1.264 -1.887 2.556; O 1.315 1.994 0.166; O -1.553 1.506 -0.495; O -2.012 -1.274 0.649; H -1.831 2.130 4.447; H 1.519 2.312 -0.755; H 0.888 2.761 0.630; H -1.296 2.244 -1.132; H -2.440 1.166 -0.800; H -2.764 -0.757 1.025; H -2.371 -1.657 -0.191; O -3.976 4.240 -0.267; H -3.107 4.705 -0.311; H -3.982 3.656 -1.041; O -1.459 5.369 -0.306; H -1.245 6.313 -0.332; H -0.903 4.968 0.412; O 1.602 2.765 -2.407; H 0.670 3.085 -2.478; H 2.156 3.538 -2.594; O -3.959 0.573 -1.243; H -4.298 0.409 -0.328; H -4.574 1.198 -1.655; O -3.099 3.301 4.659; H -2.782 4.203 4.817; H -3.429 3.300 3.730; O -4.273 0.153 1.412; H -4.162 1.089 1.718; H -5.005 -0.225 1.923; O -3.270 3.197 -3.751; H -3.965 3.827 -3.501; H -3.658 2.325 -3.582; O -2.986 -1.939 -1.822; H -3.675 -2.617 -1.903; H -3.466 -1.080 -1.814; O -3.631 2.732 1.983; H -3.803 3.284 1.178; H -2.694 2.468 1.909; O 1.543 5.236 3.375; H 1.515 6.205 3.313; H 2.485 5.015 3.298; O 0.016 3.987 1.491; H 0.569 4.449 2.169; H -0.550 3.367 1.986; O -1.023 3.450 -2.190; H -1.805 3.405 -2.793; H -1.157 4.248 -1.625"}], "run_times": ["a search by a learned potential (OrbMol-v2, with a cheap continuum), with single points by B3LYP-D4 in C-PCM water in PySCF, 3 runs (3 to 19 atoms): 18 to 232 s each on 8 vCPUs (AMD EPYC).", "relaxation of the likeliest forms by B3LYP-D4 in C-PCM water, in PySCF, 2 runs (13 to 19 atoms): 118 to 466 s each on 8 vCPUs (AMD EPYC).", "a search by a learned potential (OrbMol-v2, with a cheap continuum), with single points and forces by B3LYP-D4 in C-PCM water in PySCF (19 atoms): 189 s on 8 vCPUs (AMD EPYC).", "relaxation of the likeliest forms by B3LYP-D4 in C-PCM water, in PySCF, 2 runs (3 to 14 atoms): 17 to 103 s each on 4 vCPUs (AMD EPYC).", "vibrations by B3LYP-D4 in C-PCM water, in PySCF, 3 runs (3 to 14 atoms): 5 to 442 s each on 4 vCPUs (AMD EPYC).", "def2-TZVPD single points in PySCF, in four functionals in SMD water, and in ωB97M-V also in C-PCM and a vacuum, 8 runs (3 to 24 atoms): 11 to 1,166 s each on 4 vCPUs (AMD EPYC, Intel Xeon).", "vibrations by B3LYP-D4 in C-PCM water, in PySCF, 5 runs (16 to 27 atoms): 189 to 915 s each on 16 vCPUs (AMD EPYC, Intel Xeon).", "a search of outer waters by a learned potential (OrbMol-v2, with a cheap continuum), 12 runs (50 to 63 atoms): 580 to 1,932 s each on 32 vCPUs (AMD EPYC, Intel Xeon).", "relaxation with outer waters by B3LYP-D4 in C-PCM water, in PySCF, 11 runs (50 to 60 atoms): 406 to 1,503 s each on 16 vCPUs (AMD EPYC).", "def2-TZVPD single points in PySCF, in three functionals in SMD water, 10 runs (50 to 55 atoms): 682 to 1,136 s each on 16 vCPUs (AMD EPYC, Intel Xeon).", "vibrations with outer waters by B3LYP-D4 in C-PCM water, in PySCF, 19 runs (50 to 60 atoms): 1,050 to 2,394 s each on 32 vCPUs (AMD EPYC, Intel Xeon).", "a search by a learned potential (OrbMol-v2, with a cheap continuum), with single points and forces by B3LYP-D4 in C-PCM water in PySCF (30 atoms): 1,099 s on 16 vCPUs (Intel Xeon).", "relaxation of the likeliest forms by B3LYP-D4 in C-PCM water, in PySCF (30 atoms): 1,201 s on 16 vCPUs (AMD EPYC).", "def2-TZVPD single points in PySCF, in four functionals in SMD water, and in ωB97M-V also in C-PCM and a vacuum, 2 runs (27 to 30 atoms): 642 to 815 s each on 8 vCPUs (AMD EPYC).", "def2-TZVPD single points in PySCF, in three functionals in SMD water, 2 runs (60 to 63 atoms): 1,019 to 1,801 s each on 32 vCPUs (AMD EPYC).", "relaxation with outer waters by B3LYP-D4 in C-PCM water, in PySCF (63 atoms): 1,244 s on 32 vCPUs (AMD EPYC)."]}